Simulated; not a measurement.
{"fragment": "Ru(CH3CH)", "formula": "RuC2H4", "face": "Ru(10-11)", "about": "Part of a network of reactions for the thermal atomic layer deposition of Ru on itself. The slab was cut from the crystal at rev-vdW-DF2's lattice (a = 2.711, c = 4.276 Å), and is 6.5 Å thick, with its lowest 50% of atoms held. In rev-vdW-DF2 its surface energy is 10% above that of the lowest face that was tried, (0001). In rev-vdW-DF2's tests of this slab with Cl, CO and an adatom, a finer k-mesh than the energies' moved an energy of adsorption by up to 0.02 eV (1.0%), a wider cell (where the site was the same) by 0.008 eV (0.4%), and more held layers by 0.09 eV (4.8%), where the percentages are of those energies' mean size.", "method": "Plane-wave PAW DFT. rev-vdW-DF2 made the structures and vibrations, from starts that learned potentials proposed, and r²SCAN+rVV10, optB88-vdW and RPBE are single points on those structures. optB88-vdW is close kin to rev-vdW-DF2, so their agreement shows little, and RPBE has no dispersion, so it binds large fragments too weakly. A star marks what is adsorbed. Each fragment is alone in its cell on a clean face, where a film that grows is crowded and rough. Energies are electronic, with no zero-point energy unless they say so. The slab is Ru56, with its lowest 28 atoms held, in a cell of 0.93 nm² by 25 Å, with a dipole correction. Its k-mesh is 2×2 shifted for structures and 3×3 for energies, which are extrapolated from a Gaussian smearing of 0.2 eV. Each energy had a search for lower electronic states. rev-vdW-DF2's also tested for a magnet, and the other methods have spin only where it found one. Free molecules and solids were relaxed in rev-vdW-DF2 too, in cells and meshes of their own, and each method has one cutoff for them and the slab. Atoms count as bonded within 1.22 times the sum of their covalent radii plus 0.1 Å, and hollows of different stacking aren't told apart. Wavenumbers are with the slab held still, so by the reduced mass the stretch of a bond to one of its atoms is too low, by up to about half where that atom is much the lighter.", "search": "The learned potential PET-MAD relaxed 112 starts, which were made by docking it at random sites. It then tried 64 changes to the lowest. Another learned potential relaxed 144 more starts. DFT relaxed 5 of the proposed structures.", "known_errors": ["Against 9 binding energies of H, O and small molecules on Ru, Rh and Ir, derived from measurements, the mean absolute error was 0.33 eV (29% of the mean size) in rev-vdW-DF2, 0.49 (43%) in r²SCAN+rVV10, 0.33 (29%) in optB88-vdW and 0.29 (25%) in RPBE. In rev-vdW-DF2, all of them were too strong. RPBE's error is mostly that of NH₃ and two alkanes, which it binds too weakly or not at all. In rev-vdW-DF2, 7 differences between them of over 0.2 eV (0.61 on average) were 25% off, and 100% had the right sign. So rev-vdW-DF2 missed our pass mark (0.2 eV and 25%, with differences under 50% off and 85% right in sign). Trends between faces are barely tested. No measured case had a halogen, a precursor or a large ligand, or was on Mo or a compound.", "In all 26 whole reactions that were checked against tabulated enthalpies (of metal halides, carbonyls and RuO₄), all four methods put the way from the gaseous precursor to the film too far uphill, by a mean 1.6 to 1.9 eV a molecule (47% to 57% of the mean size). Their spread doesn't show this error, and how it's shared among the steps is unknown.", "A random 75 early fragments were searched again, about three times as hard and from another seed. In rev-vdW-DF2 that found a state over 0.1 eV lower (3% of a mean formation energy) in 6 of them, by at most 0.8 eV. The larger ones among them had had about 50 to 65 starts on PET-MAD, where later ones have 112."], "first_starts_that_became_something_else_on_PET-MAD": {"Ru(CH3C)* + H*": 1}, "formation_energy_eV": {"reaction": "Ru(solid) + 2 CH4(g) → Ru(CH3CH)* + 2 H2(g)", "rev-vdW-DF2": 1.79, "r²SCAN+rVV10": 1.82, "optB88-vdW": 1.82, "RPBE": 2.43, "range": "0.64 eV, 33% of their mean size (0.03 eV without RPBE)", "signs": "agree"}, "in_rev-vdW-DF2": {"bonded": "Ru to 4 Ru; C to 2 Ru; H to 1 Ru", "bonds_to_the_slab_Å": {"Ru1–Ru(s)": [2.42, 2.43, 2.65, 2.66], "C2–Ru(s)": [2.08, 2.21], "H3–Ru(s)": [1.8]}, "own_bonds_Å": {"Ru1–C2": 2.03, "C2–H3": 1.23, "C2–C4": 1.52, "C4–H5": 1.1, "C4–H6": 1.1, "C4–H7": 1.1}, "bader_charge_e": -0.24, "bader_charges_e": {"Ru1": 0.14, "C2": -0.45, "H3": -0.03, "C4": 0.03, "H5": 0.03, "H6": 0.01, "H7": 0.02}, "work_function_eV": {"clean": 5.2, "with_it": 4.47}, "d_band_centre_of_the_bonded_atoms_when_clean_eV": -1.38, "largest_move_of_a_slab_atom_Å": 0.15, "wavenumbers_cm-1": "101 106 130 153 172 197 292 353 469 556 969 973 1012 1336 1412 1416 1484 1799 2911 2969 3001", "poses_and_their_eV_above_it_on_the_structures_mesh": [["Ru to 4 Ru; C to 2 Ru; H to 1 Ru", 0.0], ["Ru to 4 Ru; C to 2 Ru; H to 1 Ru", 0.1], ["Ru to 4 Ru", 0.56]], "structure_Å": "Ru1 0.00 0.00 1.50; C2 -2.01 0.06 1.78; H3 -2.58 -1.02 1.71; C4 -2.56 0.56 3.10; H5 -3.66 0.64 3.07; H6 -2.29 -0.12 3.93; H7 -2.17 1.56 3.33; Ru(s) 0.80 1.43 -0.27; Ru(s) 0.82 -1.45 -0.26; Ru(s) -1.83 1.34 0.14; Ru(s) -1.80 -1.41 0.14"}, "run_times": ["a search for a fragment's poses with the learned potential PET-MAD (63 atoms): 265 s on 16 vCPUs (AMD EPYC).", "relaxations with a learned potential, and not DFT (63 atoms): 19 s on one shared H100.", "rev-vdW-DF2 relaxation of a slab, 6 runs (56 to 63 atoms): 27 to 661 s each on 16 vCPUs (AMD EPYC, Intel Xeon).", "rev-vdW-DF2 single point on a slab, with a search for lower electronic states, 3 runs (56 to 63 atoms): 19 to 386 s each on 16 vCPUs (AMD EPYC, Intel Xeon).", "r²SCAN+rVV10 single point on a slab, with a search for lower electronic states, 2 runs (56 to 63 atoms): 107 to 202 s each on 16 vCPUs (AMD EPYC).", "optB88-vdW single point on a slab, with a search for lower electronic states, 2 runs (56 to 63 atoms): 68 to 113 s each on 16 vCPUs (Intel Xeon).", "RPBE single point on a slab, with a search for lower electronic states, 2 runs (56 to 63 atoms): 29 to 51 s each on 16 vCPUs (AMD EPYC, Intel Xeon).", "rev-vdW-DF2 force constants of an adsorbate by finite differences in the DFT code, 2 runs (63 atoms): 421 to 485 s each on 16 vCPUs (AMD EPYC, Intel Xeon)."]}